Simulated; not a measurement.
{"formula": "KGdCl4", "space_group": "P-1", "property": "electric field gradients and quadrupole couplings", "method": {"name": "r²SCAN+rVV10", "program": "dft", "known_error": "In our tests on 74 crystals, none a known magnet or with a U, 83 quadrupole couplings lay typically 10% from the measured ones, but small ones can be far off, and in four salts with nearly degenerate d orbitals Fe's Mössbauer splittings were mostly 1.6 to 3 times too large."}, "notes": ["The gradients are for atoms at rest. Vzz is the tensor's principal value of largest size. A coupling is the size of eQVzz/h, for the isotope's tabulated quadrupole moment Q (Stone, IAEA, INDC(NDS)-0833, 2021). A site's number counts its element's sites in the structure's order.", "Spin–orbit coupling is left out, which can move the gradients at and beside Gd. In our tests it moved some heavy elements' by next to nothing, and Bi's in Bi₂Se₃ by over half.", "The gradient at Gd is less sure than the known error says: in our tests on three metals, Gd's was 0.4 to 1.6 times the measured one.", "The gradients are those of the magnetic state, whose order, uneven filling of the orbitals or slight distortion can give a site a gradient or an asymmetry that the structure's symmetry forbids. Where it makes a site's atoms differ, the largest is given. An NQR line leaves out the hyperfine field of that order, which would split it.", "The remaining notes are on the crystal's structure and ground state.", "The gap of a halide in r²SCAN+rVV10 is typically 25 to 35% too narrow, by our tests.", "r²SCAN+rVV10 can choose the wrong magnetic order, or give one to a crystal that really has none."], "caution": "Some of these results are doubtful; see the notes after them.", "values": {"sites": {"K": {"Vzz_1e21_V_per_m2": -0.76, "asymmetry": 0.78, "isotope": "39K", "quadrupole_coupling_size_MHz": 1.11, "highest_NQR_line_MHz": 0.611}, "Gd": {"Vzz_1e21_V_per_m2": -9.81, "asymmetry": 0.79, "isotope": "155Gd", "quadrupole_coupling_size_MHz": 301, "highest_NQR_line_MHz": 166}, "Cl1": {"Vzz_1e21_V_per_m2": -5.73, "asymmetry": 0.15, "Vzz_axis": "at 86° to its shortest bond (to Gd)", "isotope": "35Cl", "quadrupole_coupling_size_MHz": 11.3, "highest_NQR_line_MHz": 5.68}, "Cl2": {"Vzz_1e21_V_per_m2": 3.9, "asymmetry": 0.88, "Vzz_axis": "at 30° to its shortest bond (to Gd)", "isotope": "35Cl", "quadrupole_coupling_size_MHz": 7.71, "highest_NQR_line_MHz": 4.33}, "Cl3": {"Vzz_1e21_V_per_m2": 3.7, "asymmetry": 0.62, "Vzz_axis": "towards a neighbouring Gd", "isotope": "35Cl", "quadrupole_coupling_size_MHz": 7.32, "highest_NQR_line_MHz": 3.89}, "Cl4": {"Vzz_1e21_V_per_m2": -4.72, "asymmetry": 0.59, "Vzz_axis": "at 88° to its shortest bond (to Gd)", "isotope": "35Cl", "quadrupole_coupling_size_MHz": 9.32, "highest_NQR_line_MHz": 4.92}}}, "structure": {"cell": {"a": 6.476, "b": 6.755, "c": 7.586, "alpha": 89.53, "beta": 91.26, "gamma": 80.59}, "sites": [["K", "2i", 0.2228, 0.2104, 0.0414], ["Gd", "2i", 0.2042, 0.7045, 0.4434], ["Cl", "2i", 0.0767, 0.4977, 0.7245], ["Cl", "2i", 0.101, 0.9924, 0.6968], ["Cl", "2i", 0.3512, 0.7506, 0.1278], ["Cl", "2i", 0.4176, 0.2997, 0.4052]], "relaxed_in": "r²SCAN+rVV10", "starting_structure": "a guess, made by putting other elements into another crystal's structure, and relaxing or resizing it with learned potentials"}, "ground_state": {"method": "r²SCAN+rVV10", "program": "dft", "energy_above_hull_meV_per_atom": 20, "magnetic_order": "antiferromagnetic", "kind_of_order_is_decided_in_this_method": false}, "notes_on_the_results": {"notes": ["By Löwdin's projections, Cl1's p orbital along the axis of Vzz holds 1.90 electrons, and the two across it 1.81 each on average; Cl2's p orbital along the axis of Vzz holds 1.78 electrons, and the two across it 1.87 each on average; Cl4's p orbital along the axis of Vzz holds 1.89 electrons, and the two across it 1.81 each on average. These counts move charge from anions to cations, so they compare only between sites with like neighbours, and to about 0.03 electron. In our tests an imbalance of under 0.2 electron followed the gradient poorly.", "Where the asymmetry is near 1, Vzz's sign and axis say little.", "The remaining notes are on the crystal's structure and ground state.", "Learned potentials relaxed some other structures of this formula and put them higher, and DFT didn't calculate them, so one may still be lower.", "The magnetic order is undecided, since the lowest states are too close to rank with confidence."]}, "run_times": {"this_property": ["r²SCAN+rVV10 single point with electric field gradients (24 atoms, 72 k-points, spin-polarised): 70 s on 16 vCPUs (Intel Xeon).", "r²SCAN+rVV10 single point (24 atoms, 72 k-points, spin-polarised): 90 s on 16 vCPUs (Intel Xeon).", "Together these used 43 vCPU-minutes."]}}